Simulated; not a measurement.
{"formula": "Sm3SbO3", "space_group": "C2/m", "property": "Mössbauer parameters", "of": {"nucleus": "121Sb"}, "method": {"name": "r²SCAN", "program": "our DFT code", "known_error": "In our tests its isomer shifts missed 16 measured ones by 0.5 mm/s on average, and its quadrupole couplings missed 83 measured ones of various elements, three of them Sb's, by 10% in the median."}, "notes": ["The parameters are for atoms at rest. Velocities are for the γ ray of 37.13 keV. The coupling is eQVzz, for the ground level's tabulated quadrupole moment Q of −543 mb (Stone, IAEA, INDC(NDS)-0833, 2021).", "The isomer shift is against InSb, from the density at the nucleus by a straight line that is fitted to the measured shifts of 16 sites. In our tests that line put InSb itself at +0.47 mm/s, and not at zero. How well it ranks similar crystals hasn't been tested. Any hyperfine field from the 4f moments of Sm is left out.", "Spin–orbit coupling is left out, which can move the gradients at and beside Sb. In our tests it moved some heavy elements' by next to nothing, and Bi's in Bi₂Se₃ by over half.", "The remaining notes are on the crystal's structure and ground state.", "Sm is calculated as trivalent, with its 4f electrons held in the core, so their moment and levels are left out. Its PAW file is pslibrary's, regenerated with an added f projector that was set by agreement with VASP.", "Sm's empty 4f level may really lie below the conduction band, and narrow the gap.", "The ground state's values with spin–orbit coupling are our DFT code's without it, plus the changes that VASP finds in r²SCAN, since our DFT code can't add it with our PAW files that hold 4f electrons in the core."], "structure": {"cell": {"a": 13.421, "b": 3.962, "c": 11.985, "beta": 118.65}, "sites": [["Sm", "4i", 0.1196, 0, 0.442], ["Sm", "4i", 0.1287, 0, 0.8987], ["Sm", "4i", 0.3446, 0, 0.7931], ["Sb", "4i", 0.379, 0, 0.3188], ["O", "4i", 0.0638, 0, 0.1991], ["O", "4i", 0.3105, 0, 0.5898], ["O", "4i", 0.3382, 0, 0.9876]], "relaxed_in": "r²SCAN", "starting_structure": "a measured one from the Crystallography Open Database"}, "values": {"sites": {"Sb": {"isomer_shift_mm_per_s": 1.38, "quadrupole_coupling_mm_per_s": -1.63, "Vzz_1e21_V_per_m2": 3.72, "asymmetry": 0.55, "Vzz_axis": "at 63° to its shortest bond (to Sm)"}}}, "ground_state": {"method": "r²SCAN", "program": "our DFT code", "energy_above_hull_meV_per_atom": 23, "magnetic_order_without_4f_moments": "none"}, "notes_on_the_results": {"notes": ["By Löwdin's projections, Sb's valence shell holds 1.58 s and 4.09 p electrons, of which the p orbital along the axis of Vzz holds 1.36 electrons, and the two across it 1.37 each on average. These counts move charge from anions to cations, so they compare only between sites with like neighbours, and to about 0.03 electron. In our tests an imbalance of under 0.2 electron followed the gradient poorly. In a few test crystals an s electron was worth about −19 mm/s of shift, and a p electron +1.", "The remaining notes are on the crystal's structure and ground state.", "At its size, the gap in r²SCAN is typically 20 to 40% too narrow, by our tests, and can be under half the real one."]}, "run_times": {"this_property": ["Our DFT code, r²SCAN single point with electric field gradients (14 atoms, 160 k-points): 9 s on 16 vCPUs (AMD EPYC).", "Our DFT code, r²SCAN single point (14 atoms, 160 k-points): 11 s on 16 vCPUs (AMD EPYC).", "Together these used 5.3 vCPU-minutes."]}}